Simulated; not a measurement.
{"material": "amorphous SiO₂/largely crystalline HfO₂ with an oxide layer of U, at 10.9×10¹⁴ cations/cm²", "family": "thinner and thicker dipole layers between amorphous silica and largely crystalline hafnia", "design": {"dopant": "U", "codopant": null, "share": 50, "cations": 12}, "added_cations_1e14_per_cm2": {"U": 10.88}, "method": "Learned potentials made this structure. NEP89 quenched the two films, and PET-MAD relaxed them, and then, with every mass set to 25 u, melted the middle of the stack at 5000 K, held it at 3200 K for 4.5 ps, cooled it to 1400 K in 9 ps and then to 100 K, and relaxed it. r²SCAN at 500 eV (PAW, Γ point, dipole correction) then relaxed it for up to 12 steps, towards 0.12 eV/Å. Atoms tagged 0 stayed where the potentials put them, and those tagged 2 moved as one body. The undoped stacks' and crystalline oxides' values were calculated beforehand in the DFT code, with the same PAW files. A threshold shift is the vacuum step of a blank, which is the same stack with a layer of HfO₂, less this stack's. The blank's layer has as many cations as this one. What HSE06 adds to the blank is taken from a blank with eight. No cell was tested for whether bonds still join the silica to the hafnia.", "check_against_measurements": "At this dose the method failed its check. With La, Al and Y, mean shifts from the blank were 0.37 V off, where predicting no shift gives 0.29, though the three came out in the measured order. From the stack with no layer, which wasn't the check's zero, they were 0.20 V off. The measured values were interpolated or scaled from other doses, and the other elements and quantities are unchecked at this one. No measured shift was compared for U.", "limits": "There is no silicon channel, gate metal or fixed charge, and the layer was put at the interface by hand. The potentials have no explicit long-range electrostatics. PET-MAD's energies favour large dipoles more than r²SCAN's do, so it probably exaggerates differences between layers. The slab's free faces can set its gap. The melt's height is fixed by an assumed volume for each oxide, which the added thickness mostly repeats.", "note": "This is one small glass. Its step scatters from glass to glass by 0.6 to 1.2 V, depending on the layer, so only the mean of many is a prediction. A state's shares are as the DFT code divides it among the atoms, and another division would give other shares.", "zero_of_the_shifts": "The blank only adds HfO₂ to HfO₂, which should shift nothing, yet its vacuum step lies 0.41 ± 0.05 V from that of the stack with no layer, for an unknown cause. So the zero of these shifts is unsure by about that much, and those from the blank were mostly more negative than the measured ones. This layer's mean shift is negative from the blank and positive from the stack with no layer, so the calculation doesn't show which way it moves a threshold.", "threshold_shift_of_all_cells_V": {"mean": -0.301, "standard_error": 0.068, "cells": 117, "mean_from_the_stack_with_no_layer": 0.096}, "r2SCAN": {"vacuum_step_hafnia_less_silica_eV": 0.182, "slab_gap_eV": 0.354, "highest_filled_state_shares": {"O": 0.95, "Si": 0.0, "Hf": 0.05, "U": 0.0}, "lowest_empty_state_shares": {"O": 0.11, "Si": 0.0, "Hf": 0.0, "U": 0.88}, "threshold_shift_V": -2.128, "largest_force_left_eV_per_angstrom": 0.159, "dopants": {"U": {"effective_coordination_number": 4.3, "oxygen_bond_angstrom": 2.005, "share_of_its_oxygens_on_Si": 0.22, "share_of_its_oxygens_on_Hf": 0.4}}, "Si_O_Si_bridges": 42, "oxygens_on_one_Si": 12, "O_O_bonds": 0}, "structure_from_the_learned_potentials": {"cell_angstrom": [10.5, 10.5, 33.0], "elements": "O O O O O Si O Si O O O O Si O Si O Si O Si O O O O Si O Si Si Si O Si O O O Si O Si Si O Si Si O O Si O O Si O Si O O O O O O O Si Si O O O O Si O O O O O O Si O O Si O O O O Hf O Hf Hf Hf Hf O O O O O O O Hf O O O O O O Hf O Hf Hf O O O O O O Hf O O O O Hf O Hf O O O Hf O Hf O O O O Hf O O O O O Hf Hf Hf O O Hf Hf O O Hf O Hf Hf Hf O O O O O U O O O O O O U O O O U O U O U O U O O O U O U O U O O U U O O O U O O O O O O O O O", "tags": "111010001010100110011111111010010001111111010010001100111010000001000010112111222221212221211121221211112122112121212222221122122212111112112112111111111111111111111111111111111111111111111111", "positions_angstrom": [[7.866, 9.555, 17.72], [2.662, 7.465, 9.886], [5.185, 7.303, 10.527], [7.817, 4.798, 8.206], [2.566, 3.712, 11.864], [1.522, 1.25, 6.455], [5.402, 3.393, 7.949], [4.64, 0.647, 6.586], [1.752, 1.274, 11.57], [2.52, 8.545, 5.635], [4.004, 4.963, 9.906], [1.077, 5.396, 6.936], [2.99, 0.342, 11.087], [9.558, 6.74, 8.167], [8.636, 4.002, 7.05], [9.334, 1.483, 9.828], [2.363, 5.154, 12.608], [3.071, 0.876, 6.341], [10.462, 2.067, 8.809], [1.182, 7.833, 14.02], [5.438, 4.384, 14.372], [7.575, 6.804, 9.823], [4.138, 0.556, 17.552], [10.037, 4.826, 11.843], [7.833, 3.078, 11.728], [6.787, 9.797, 11.86], [9.114, 9.513, 16.677], [1.106, 8.886, 6.353], [6.559, 5.704, 12.091], [4.436, 5.568, 5.954], [0.708, 10.421, 5.892], [0.944, 2.995, 9.758], [4.964, 9.688, 5.953], [10.241, 6.297, 6.748], [1.336, 2.779, 5.85], [5.452, 0.826, 9.716], [3.801, 6.494, 10.521], [5.932, 9.962, 10.48], [5.124, 9.547, 14.503], [8.007, 1.787, 10.781], [3.426, 6.227, 12.067], [9.47, 5.107, 10.347], [2.011, 4.146, 6.482], [7.967, 0.451, 11.793], [1.316, 8.785, 7.979], [4.153, 4.334, 8.434], [2.572, 5.019, 14.178], [5.995, 3.208, 6.425], [0.04, 7.7, 5.97], [4.352, 5.691, 7.575], [0.902, 5.655, 12.079], [6.008, 10.048, 13.255], [7.597, 3.036, 6.319], [9.241, 5.176, 6.08], [2.722, 10.161, 9.645], [1.374, 2.811, 11.283], [6.651, 6.992, 11.117], [9.753, 3.099, 7.791], [7.28, 8.268, 11.906], [5.626, 4.54, 5.56], [3.855, 8.33, 7.874], [4.02, 8.399, 6.244], [4.667, 7.1, 5.508], [5.421, 1.825, 5.821], [1.115, 1.322, 8.0], [4.244, 1.333, 10.705], [2.792, 3.655, 7.835], [5.012, 0.698, 8.171], [2.661, 8.774, 8.896], [3.067, 4.83, 5.44], [10.418, 10.019, 17.523], [8.626, 5.834, 9.136], [0.319, 6.004, 21.856], [7.026, 7.91, 22.433], [2.217, 1.963, 27.558], [7.626, 3.595, 19.162], [0.498, 9.633, 23.375], [4.161, 7.955, 22.221], [7.467, 8.36, 27.132], [2.216, 5.774, 26.036], [0.467, 8.362, 27.134], [0.467, 3.11, 27.134], [7.467, 6.887, 25.744], [9.396, 3.208, 22.975], [0.466, 9.612, 25.549], [9.111, 9.029, 20.728], [0.468, 1.639, 25.744], [5.718, 7.215, 27.558], [0.467, 4.362, 25.551], [9.209, 6.097, 15.835], [9.215, 9.654, 27.505], [3.329, 5.248, 16.696], [5.944, 9.698, 15.899], [1.192, 0.435, 15.068], [9.216, 1.963, 27.557], [1.825, 2.851, 23.765], [3.968, 8.36, 27.135], [7.466, 1.638, 25.743], [3.431, 4.388, 20.573], [5.716, 5.774, 26.036], [1.309, 2.089, 17.456], [0.658, 0.586, 21.872], [9.396, 8.349, 23.335], [4.811, 7.555, 17.098], [2.216, 7.214, 27.56], [7.168, 0.375, 21.724], [5.716, 0.525, 26.033], [9.217, 7.213, 27.559], [9.057, 6.258, 20.084], [5.289, 5.413, 20.248], [3.965, 4.36, 25.552], [7.368, 4.089, 23.38], [7.466, 9.611, 25.548], [5.541, 6.418, 22.101], [3.965, 9.61, 25.55], [5.918, 4.764, 17.314], [2.214, 9.655, 27.508], [2.216, 0.525, 26.034], [0.467, 6.888, 25.745], [9.217, 0.526, 26.032], [5.716, 1.964, 27.558], [5.716, 4.406, 27.51], [9.25, 0.282, 23.916], [5.994, 2.73, 23.946], [7.466, 3.11, 27.134], [3.967, 1.638, 25.745], [6.721, 6.613, 15.124], [3.966, 6.887, 25.748], [7.464, 4.361, 25.551], [2.214, 4.405, 27.511], [7.67, 9.646, 23.327], [9.217, 5.774, 26.035], [3.802, 9.477, 23.477], [5.247, 9.213, 19.607], [9.08, 5.587, 23.807], [2.304, 1.744, 22.204], [7.692, 1.674, 20.17], [9.216, 4.404, 27.507], [2.218, 0.316, 23.919], [2.211, 6.946, 22.195], [5.717, 9.656, 27.507], [5.582, 1.602, 22.451], [8.878, 6.834, 22.08], [3.967, 3.11, 27.135], [4.093, 2.752, 21.59], [6.959, 2.888, 21.613], [8.505, 2.324, 14.186], [3.368, 2.644, 15.97], [1.11, 8.596, 21.479], [1.948, 0.399, 17.097], [6.746, 1.785, 9.767], [10.491, 3.222, 12.093], [9.485, 1.13, 19.701], [3.696, 5.475, 22.212], [0.829, 4.246, 18.692], [1.782, 0.039, 19.344], [5.009, 6.116, 15.806], [0.581, 2.999, 14.895], [7.399, 5.434, 21.744], [1.642, 3.508, 21.318], [1.876, 3.955, 15.93], [8.947, 5.654, 17.676], [0.442, 5.977, 18.994], [6.834, 7.207, 18.728], [9.82, 1.102, 13.866], [8.933, 0.013, 15.406], [5.765, 9.503, 17.927], [1.841, 5.628, 23.841], [4.0, 3.232, 18.791], [6.347, 1.168, 18.814], [5.149, 2.587, 17.44], [5.949, 5.569, 23.846], [2.29, 9.23, 14.119], [3.881, 0.371, 22.062], [0.487, 4.272, 23.258], [8.065, 4.503, 15.286], [3.771, 0.027, 14.531], [7.204, 5.456, 19.077], [0.107, 9.885, 20.022], [0.583, 5.573, 16.196], [0.094, 10.202, 12.983], [5.728, 10.422, 23.862], [7.229, 4.342, 13.528], [9.071, 5.274, 13.054], [6.238, 2.083, 16.122], [4.355, 8.105, 14.393], [0.448, 7.8, 18.826], [9.269, 8.026, 16.056], [2.417, 9.171, 16.474], [2.311, 6.108, 20.107], [3.076, 9.654, 12.154], [2.1, 8.288, 23.744]]}, "structure_after_r2SCAN": {"cell_angstrom": [10.5, 10.5, 33.0], "elements": "O O O O O Si O Si O O O O Si O Si O Si O Si O O O O Si O Si Si Si O Si O O O Si O Si Si O Si Si O O Si O O Si O Si O O O O O O O Si Si O O O O Si O O O O O O Si O O Si O O O O Hf O Hf Hf Hf Hf O O O O O O O Hf O O O O O O Hf O Hf Hf O O O O O O Hf O O O O Hf O Hf O O O Hf O Hf O O O O Hf O O O O O Hf Hf Hf O O Hf Hf O O Hf O Hf Hf Hf O O O O O U O O O O O O U O O O U O U O U O U O O O U O U O U O O U U O O O U O O O O O O O O O", "tags": "111010001010100110011111111010010001111111010010001100111010000001000010112111222221212221211121221211112122112121212222221122122212111112112112111111111111111111111111111111111111111111111111", "positions_angstrom": [[7.812, 9.487, 17.647], [2.66, 7.466, 9.887], [5.179, 7.265, 10.546], [7.817, 4.798, 8.206], [2.538, 3.744, 11.884], [1.522, 1.25, 6.455], [5.402, 3.393, 7.949], [4.64, 0.647, 6.586], [1.746, 1.305, 11.566], [2.52, 8.545, 5.635], [3.987, 4.958, 9.909], [1.077, 5.396, 6.936], [2.98, 0.365, 11.074], [9.558, 6.74, 8.167], [8.636, 4.002, 7.05], [9.351, 1.461, 9.822], [2.316, 5.183, 12.636], [3.071, 0.876, 6.341], [10.462, 2.067, 8.809], [1.265, 7.7, 14.02], [5.325, 4.494, 14.259], [7.574, 6.818, 9.813], [4.126, 0.483, 17.396], [10.01, 4.845, 11.865], [7.793, 3.063, 11.638], [6.763, 9.769, 11.841], [9.062, 9.5, 16.578], [1.106, 8.886, 6.353], [6.6, 5.628, 12.046], [4.436, 5.568, 5.954], [0.708, 10.421, 5.892], [0.938, 3.011, 9.747], [4.964, 9.688, 5.953], [10.241, 6.297, 6.748], [1.336, 2.779, 5.85], [5.443, 0.803, 9.711], [3.781, 6.483, 10.534], [5.89, 9.928, 10.468], [5.134, 9.524, 14.486], [8.008, 1.724, 10.744], [3.393, 6.235, 12.08], [9.439, 5.115, 10.368], [2.011, 4.146, 6.482], [7.955, 0.393, 11.722], [1.316, 8.785, 7.979], [4.153, 4.334, 8.434], [2.491, 5.057, 14.211], [5.995, 3.208, 6.425], [0.04, 7.7, 5.97], [4.352, 5.691, 7.575], [0.865, 5.687, 12.079], [5.964, 10.065, 13.209], [7.597, 3.036, 6.319], [9.241, 5.176, 6.08], [2.707, 10.167, 9.641], [1.363, 2.842, 11.274], [6.65, 6.96, 11.113], [9.753, 3.099, 7.791], [7.243, 8.234, 11.929], [5.626, 4.54, 5.56], [3.855, 8.33, 7.874], [4.02, 8.399, 6.244], [4.667, 7.1, 5.508], [5.421, 1.825, 5.821], [1.115, 1.322, 8.0], [4.241, 1.345, 10.689], [2.792, 3.655, 7.835], [5.012, 0.698, 8.171], [2.661, 8.774, 8.896], [3.067, 4.83, 5.44], [10.351, 9.976, 17.457], [8.626, 5.834, 9.136], [0.0, 5.961, 21.882], [6.695, 7.862, 22.362], [1.863, 1.887, 27.493], [7.124, 3.472, 18.982], [0.136, 9.569, 23.359], [3.828, 7.898, 22.181], [7.112, 8.285, 27.066], [1.861, 5.699, 25.971], [0.112, 8.286, 27.069], [0.113, 3.034, 27.068], [7.113, 6.812, 25.678], [9.019, 3.155, 22.899], [0.112, 9.536, 25.484], [8.795, 8.847, 20.654], [0.113, 1.563, 25.679], [5.363, 7.14, 27.492], [0.113, 4.286, 25.486], [8.873, 6.124, 15.702], [8.86, 9.579, 27.44], [3.006, 5.456, 16.719], [5.972, 9.643, 15.845], [1.248, 0.401, 15.097], [8.861, 1.887, 27.492], [1.427, 2.774, 23.649], [3.613, 8.285, 27.07], [7.111, 1.562, 25.678], [3.067, 4.28, 20.455], [5.362, 5.698, 25.97], [1.483, 1.928, 17.455], [0.313, 0.482, 21.792], [9.056, 8.277, 23.272], [4.939, 7.437, 16.927], [1.862, 7.138, 27.495], [6.866, 0.334, 21.654], [5.361, 0.449, 25.968], [8.862, 7.138, 27.494], [8.862, 5.948, 19.987], [4.979, 5.386, 20.084], [3.61, 4.284, 25.487], [7.017, 4.046, 23.317], [7.112, 9.536, 25.483], [5.214, 6.39, 22.008], [3.61, 9.535, 25.485], [5.669, 4.808, 17.12], [1.86, 9.58, 27.443], [1.861, 0.45, 25.969], [0.112, 6.813, 25.679], [8.862, 0.45, 25.967], [5.362, 1.889, 27.493], [5.361, 4.33, 27.445], [8.906, 0.21, 23.834], [5.662, 2.672, 23.864], [7.112, 3.034, 27.069], [3.612, 1.562, 25.68], [6.823, 6.47, 15.021], [3.612, 6.811, 25.682], [7.11, 4.286, 25.485], [1.859, 4.329, 27.446], [7.316, 9.576, 23.291], [8.862, 5.699, 25.97], [3.458, 9.435, 23.418], [4.721, 9.11, 19.343], [8.699, 5.537, 23.711], [1.962, 1.666, 22.107], [7.464, 1.64, 20.184], [8.862, 4.328, 27.442], [1.868, 0.256, 23.833], [1.896, 6.869, 22.164], [5.362, 9.58, 27.442], [5.251, 1.558, 22.377], [8.569, 6.8, 21.979], [3.612, 3.034, 27.07], [3.756, 2.7, 21.504], [6.616, 2.873, 21.531], [8.533, 2.195, 13.913], [3.436, 2.954, 15.935], [0.775, 8.496, 21.393], [1.948, 0.176, 17.207], [6.754, 1.734, 9.728], [10.482, 3.245, 12.083], [9.225, 1.006, 19.67], [3.373, 5.414, 22.033], [0.705, 4.167, 18.407], [1.599, -0.12, 19.358], [4.917, 6.063, 15.631], [0.543, 2.964, 14.945], [7.061, 5.42, 21.588], [1.309, 3.418, 21.177], [1.779, 4.06, 16.026], [8.53, 5.704, 17.531], [0.162, 5.885, 18.762], [6.65, 7.251, 19.025], [10.061, 1.14, 13.982], [8.928, 0.092, 15.384], [5.756, 9.429, 17.929], [1.558, 5.523, 23.773], [3.889, 3.162, 18.729], [6.205, 0.959, 18.813], [5.089, 2.541, 17.429], [5.601, 5.521, 23.729], [2.26, 9.176, 14.073], [3.546, 0.314, 21.982], [0.118, 4.223, 23.209], [7.933, 4.223, 15.177], [3.759, -0.034, 14.542], [6.894, 5.415, 19.104], [-0.17, 9.754, 19.997], [0.274, 5.539, 16.15], [0.237, 10.121, 13.056], [5.381, 10.37, 23.774], [7.191, 4.19, 13.443], [9.039, 5.235, 13.108], [6.189, 2.079, 16.114], [4.392, 8.06, 14.328], [0.044, 7.716, 18.733], [9.185, 8.038, 15.903], [2.34, 8.972, 16.446], [1.904, 6.019, 19.981], [3.076, 9.682, 12.144], [1.752, 8.22, 23.67]]}, "run_times": ["melt and quench of 2 cells with the learned potential PET-MAD, 64 runs (192 atoms): 3,184 to 7,906 s each on 4 vCPUs (AMD EPYC, Intel Xeon).", "r²SCAN relaxation, 128 runs (192 atoms): 1,016 to 10,690 s each on 16 vCPUs (AMD EPYC, Intel Xeon).", "HSE06 single point, 4 runs (192 atoms): 844 to 1,442 s each on 16 vCPUs (AMD EPYC)."]}